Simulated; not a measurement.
{"formula": "Ba2YbTaO6", "space_group": "Fm-3m", "property": "relaxed structure and ground state", "method": {"name": "revPBE+D3", "program": "dft", "in_general": "The crystal is relaxed with density functional theory in a plane-wave PAW code, using revPBE+D3, with spin. That is revPBE, a GGA functional, with the D3(BJ) correction for dispersion forces. DFT starts from a learned potential's guess (PET-MAD or PET-OMat) where that lies near the starting structure, and from the starting structure too where the guess goes far. A few collinear magnetic orders are tried wherever a moment survives, and the relaxation keeps the starting symmetry unless such an order lowers it. All this is at 0 K, for perfectly ordered crystals, without zero-point energy, spin–orbit coupling or a Hubbard U.", "caveats": ["The ground state's runs didn't search the filling of the open d or f shell, so a state of lower energy, perhaps with a gap, may have been missed."]}, "notes": ["Yb's 4f electrons are in the valence. Functionals often place such levels poorly, and we haven't tested revPBE+D3 on them."], "caution": "Some of these results are doubtful; see the notes after them.", "values": {"volume_Å3_per_atom": 14.96, "density_g_per_cm3": 8.04, "formation_energy_eV_per_atom": -3.024, "band_gap_eV": 0.07, "least_direct_gap_eV": 0.19, "magnetic_order": "antiferromagnetic", "net_spin_moment_μB_per_formula_unit": 0.0, "largest_atomic_spin_moment_μB": 0.84}, "structure": {"cell": {"a": 8.426}, "sites": [["Ba", "8c", 0.25, 0.25, 0.25], ["Yb", "4a", 0, 0, 0], ["Ta", "4b", 0.5, 0.5, 0.5], ["O", "24e", 0.2625, 0, 0]], "relaxed_in": "revPBE+D3", "starting_structure": "a measured one from the Crystallography Open Database", "before_relaxation": {"space_group": "Fm-3m", "cell": {"a": 8.39}, "sites": [["Ba", "8c", 0.25, 0.25, 0.25], ["Yb", "4a", 0, 0, 0], ["Ta", "4b", 0.5, 0.5, 0.5], ["O", "24e", 0.263, 0, 0]]}}, "measured": ["Measured at an unlisted temperature: a = 8.390 Å (Taira and Hinatsu, Journal of Solid State Chemistry 150, 31, 2000; COD 1522005). The relaxed volume is 1.3% larger. In the measured cell, the relaxed fractional coordinates put every atom within 0.01 Å of its measured place."], "notes_on_the_results": {"notes": ["Relaxed Ba₂YbTaO₆: space group Fm-3m, 10 atoms in the primitive cell, 14.96 Å³ per atom, 8.04 g/cm³", "Neighbours: Ba has 12 O at 2.98 Å [BaO₁₂ cuboctahedron]. Yb has 6 O at 2.21 Å [YbO₆ octahedron]. Ta has 6 O at 2.00 Å [TaO₆ octahedron]. O has 1 Ta at 2.00 Å, 1 Yb at 2.21 Å and 4 Ba at 2.98 Å. The shortest Ba–Yb distance is 3.65 Å and Ba–Ta 3.65 Å.", "Formation energy: −3.024 eV per atom, from bcc Ba (space group Im-3m), fcc Yb (space group Fm-3m), bcc Ta (space group Im-3m) and O₂ molecules.", "Magnetism: antiferromagnetic, with no net moment. Spins are opposed in half of the Yb–Yb pairs at 5.96 Å and in all at 8.43 Å. The spins form alternating (111) layers, 4.9 Å apart. The moments within atomic spheres, whose radii are about 0.4 of each atom's shortest bond and so grow with it, are Yb ±0.84 μB.", "This is the lowest state found from 11 collinear starts. On one structure close to the final one, rougher runs with fewer k-points give the states these energies in meV per Yb, by the share of Yb–Yb pairs that are opposed: this order (half at 5.96 Å), −9.3; parallel, 0; 2/3 at 5.96 Å, +1.3. With each relaxed and with the full k-points, this state lies 7.1 meV per Yb below parallel spins.", "The starting symmetry leaves electrons in a partly filled degenerate level, so strains that split it were tried too, and led to this state. Parallel spins weren't found with the same distortion, so the small difference between the two may hold more than a coupling of the spins, and isn't counted as one.", "Spin–orbit coupling, which is left out here, splits an f shell's levels by itself, so the real crystal may have no such gain and no such distortion.", "That distortion shifts atoms by up to 0.01 Å, which is averaged out in the structure above.", "Band gap (revPBE+D3): 0.07 eV, indirect. The least direct gap is 0.19 eV. That is in the zone of the magnetic cell, which is twice as large as the crystal's primitive cell and folds its bands."]}, "run_times": {"this_calculation": ["revPBE+D3 single point, 20 runs: from 2 s (10 atoms, 5×5×5 k-mesh, light settings) to 2.8 min (20 atoms, 64 k-points, spin-polarised, light settings) on 4 vCPUs, summing to 11 min.", "revPBE+D3 single point, 6 runs (20 atoms, spin-polarised): from 12 s (64 k-points, light settings) to 4.2 min (294 k-points) on 16 vCPUs (AMD EPYC), summing to 9.9 min.", "revPBE+D3 relaxation, 5 runs (10 atoms, 7×7×7 k-mesh): from 17 s (4 steps) to 73 s (spin-polarised, 5 steps) on 4 vCPUs, summing to 3.5 min.", "revPBE+D3 relaxation, 11 runs (spin-polarised): from 36 s (10 atoms, 245 k-points, 6 steps) to 9.8 min (20 atoms, 150 k-points, 5 steps) on 16 vCPUs, summing to 38 min.", "revPBE+D3 relaxation (20 atoms, 140 k-points, spin-polarised, 11 steps): 20 min on 32 vCPUs (Intel Xeon).", "revPBE+D3 relaxation, with its SCF unconverged (20 atoms, 140 k-points, spin-polarised): 2.1 min on 16 vCPUs (AMD EPYC).", "revPBE+D3 single point with band energies, 2 runs (20 atoms, 432 k-points, spin-polarised): 8.8 min (bands at 96 k-points) and 11 min (bands at 432 k-points) on 16 vCPUs (Intel Xeon).", "s-dftd3, D3 dispersion energies at several volumes (10 atoms): 1 s on 4 vCPUs (AMD EPYC).", "Together these used 30 vCPU-hours."]}}